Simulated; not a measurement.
{"material": "Ir(001) on BiOCl(001) (matlockite structure)", "family": "metal films on oxides and halides", "design": {"metal": "Ir(001)", "substrate": "BiOCl(001)"}, "interface": "Ir(001) on BiOCl(001) (matlockite structure)", "metal_structure": "fcc", "model": "A clean film on a clean face, at 0 K. It is strained to a common cell with at least six of its atoms to a layer, and never to a smaller one or a multiple of that, even where the two lattices match, so it usually meets the face at many different sites. The work of adhesion is the work to part them, or twice the metal's surface energy if that is less. The contact angle follows from it by the Young–Dupré equation.", "method": "r²SCAN+rVV10 with PAW at 450 eV, in the DFT code. The learned potential PET-MAD searched for the face's reconstruction and the film's placing, and DFT relaxed the lowest that it found, with the ceramic's lower half held and the film's outer layers rigid. There is no dipole correction. Each material's crystal and surface energy, and an insulator's band edges, were calculated once beforehand, and aren't among this design's timed runs.", "check_against_measurements": {"summary": "The work of adhesion was compared with published wetting, mostly read at second hand (Harding 1970, Ogino 1973, Li 1992, Gladkikh 2015, and others). Nearly all is of liquid drops, whose works were divided by 0.78, the median ratio of the liquids' measured tensions to the calculated surface energies. On 46 pairs, changes were 0.73 J/m² off, against 0.84 for predicting none, but changes of substrate alone were no better than predicting none, and Fe, Co and Ni on silica came out about 1 J/m² too low. So the least change is supported only for a change of metal. A single contact angle, fitted to all pairs, does better, at 0.60. Pairs that reacted in the laboratory were left out, though some are allowed here, such as Ti on MgO. The angle was not scored, and the height and the barrier are unchecked. Three pairs that were found later, on Y₂O₃ and BaTiO₃, were missed by 0.4 to 0.6 J/m², and leave those figures nearly as they are. Only 16 of the listed crystals were compared, so the rest are unchecked, as are films of Sb, Bi and compounds.", "properties": {"work of adhesion": {"bar": "missed, with an error in a change of 0.73 J/m² where at most 0.45 was allowed, and 73% of signs right where 80% were needed", "least_change_taken_as_resolved": "0.8 J/m²"}}, "failed": {"a work of adhesion's change between two substrates": "an error in a change of 0.68 J/m², against a bar of 0.45 and 0.60 for predicting no change"}}, "warnings": ["A barrier below about 1 eV may be no barrier at all, since r²SCAN's Fermi level stops near its own conduction edge, which lies up to 0.8 eV below HSE06's.", "There is no spin–orbit coupling, which weakens the bonds of metallic bismuth, and lowers the conduction edge of a compound of lead or bismuth."], "work_of_adhesion_J_per_m2": 0.65, "work_to_part_J_per_m2": 0.65, "work_to_part_before_sides_relax_J_per_m2": 0.74, "work_to_part_by_PET_MAD_J_per_m2": 0.17, "given_back_as_sides_relax_J_per_m2": {"film": 0.04, "ceramic": 0.05}, "contact_angle_degrees": 145, "metal_surface_energy_J_per_m2": 3.55, "ceramic_surface_energy_mean_of_both_faces_J_per_m2": 0.21, "first_layer_above_highest_ceramic_atom_angstrom": 2.27, "first_layer_to_nearest_ceramic_atom": {"Ir–Cl": {"least_angstrom": 2.41, "mean_angstrom": 2.81, "film_atoms": 10, "film_atoms_near_the_least": 6, "near_means_within_angstrom": 0.35}, "Ir–Bi": {"least_angstrom": 3.66, "mean_angstrom": 3.99, "film_atoms": 10, "film_atoms_near_the_least": 6, "near_means_within_angstrom": 0.35}, "Ir–O": {"least_angstrom": 4.95, "mean_angstrom": 5.03, "film_atoms": 10, "film_atoms_near_the_least": 10, "near_means_within_angstrom": 0.35}}, "in_the_top_angstrom_of_a_cell_of_the_bare_face": "1 Cl", "area_angstrom2": 75.5, "film_principal_strains": [0.0137, 0.0137], "angle_as_laid_between_film_shortest_in_plane_bond_and_face_shortest_repeat_degrees": 8.1, "k_mesh": [3, 3, 1], "electron_barrier_with_HSE06_edges_eV": 0.19, "ceramic_HSE06_gap_on_its_mesh_eV": 3.64, "barrier_range_over_the_middle_atoms_eV": 0.19, "barrier_definition": "The bulk's HSE06 conduction edge, lined up on the electrostatic potential at the slab's middle atoms, less the slab's r²SCAN+rVV10 Fermi level. The range is the span of those atoms' line-ups. That span is between single sites of a thin, relaxed slab, and isn't the mean's error. In 173 test designs the innermost atoms alone moved the mean by at most about 0.25 eV.", "bulk_HSE06_and_r2SCAN_edges_seconds_on_16_CPUs": 21, "crystals": ["BiOCl is indexed in P4/nmm, with a = 3.887 Å, c = 7.375 Å, as DFT relaxed it. It started from the Crystallography Open Database's entry 4509949, which PET-MAD relaxed first."], "structure_relaxed_by_PET_MAD": {"cell_angstrom": [[3.887, 7.774, 0.0], [-7.774, 3.887, 0.0], [0.0, 0.0, 31.741]], "elements": ["Cl", "Cl", "Cl", "Cl", "Cl", "Bi", "Bi", "Bi", "Bi", "Bi", "O", "O", "O", "O", "O", "O", "O", "O", "O", "O", "Bi", "Bi", "Bi", "Bi", "Bi", "Cl", "Cl", "Cl", "Cl", "Cl", "Cl", "Cl", "Cl", "Cl", "Cl", "Bi", "Bi", "Bi", "Bi", "Bi", "O", "O", "O", "O", "O", "O", "O", "O", "O", "O", "Bi", "Bi", "Bi", "Bi", "Bi", "Cl", "Cl", "Cl", "Cl", "Cl", "Ir", "Ir", "Ir", "Ir", "Ir", "Ir", "Ir", "Ir", "Ir", "Ir", "Ir", "Ir", "Ir", "Ir", "Ir", "Ir", "Ir", "Ir", "Ir", "Ir", "Ir", "Ir", "Ir", "Ir", "Ir", "Ir", "Ir", "Ir", "Ir", "Ir", "Ir", "Ir", "Ir", "Ir", "Ir", "Ir", "Ir", "Ir", "Ir", "Ir"], "positions_angstrom": [[-1.946, 3.884, 5.5], [-1.946, 7.771, 5.5], [-5.833, 3.884, 5.5], [1.941, 3.884, 5.5], [1.941, 7.771, 5.5], [-3.888, 5.828, 6.869], [-3.888, 9.715, 6.869], [-0.002, 1.941, 6.869], [-0.002, 5.828, 6.869], [-0.002, 9.715, 6.869], [-3.888, 3.884, 8.122], [-3.888, 7.771, 8.122], [3.885, 7.771, 8.122], [-0.002, 3.884, 8.122], [-0.002, 7.771, 8.122], [-1.945, 5.828, 8.122], [-1.945, 9.715, 8.122], [-5.832, 5.828, 8.122], [1.942, 5.828, 8.122], [-1.945, 1.941, 8.122], [-1.946, 3.884, 9.376], [-1.946, 7.771, 9.376], [-5.833, 3.884, 9.376], [1.941, 3.884, 9.376], [1.941, 7.771, 9.376], [-3.887, 5.83, 10.712], [-3.887, 9.717, 10.712], [-0.0, 1.943, 10.712], [0.0, 5.83, 10.712], [-3.887, 1.943, 10.712], [-1.952, 3.899, 13.008], [-1.962, 7.772, 13.011], [-5.832, 3.884, 13.008], [1.956, 3.89, 13.01], [1.938, 7.763, 13.009], [-3.905, 5.835, 14.278], [-3.888, 9.718, 14.274], [0.001, 1.951, 14.257], [-0.012, 5.832, 14.261], [-0.018, 9.714, 14.257], [-3.899, 3.88, 15.553], [-3.889, 7.777, 15.617], [3.886, 7.783, 15.548], [0.016, 3.893, 15.561], [-0.032, 7.77, 15.57], [-1.952, 5.842, 15.58], [-1.954, 9.709, 15.601], [-5.83, 5.836, 15.592], [1.936, 5.825, 15.566], [-1.949, 1.95, 15.518], [-1.954, 3.884, 16.757], [-1.95, 7.766, 16.81], [-5.837, 3.886, 16.794], [1.936, 3.904, 16.801], [1.939, 7.783, 16.753], [-3.845, 5.634, 18.284], [-4.018, 9.91, 18.249], [-0.061, 1.927, 18.146], [0.028, 5.808, 18.271], [0.089, 9.754, 18.183], [-1.222, 15.786, 20.634], [-1.621, 13.075, 20.61], [-1.995, 10.37, 20.626], [1.504, 15.447, 20.637], [-3.916, 16.18, 20.572], [-4.33, 13.467, 20.531], [-4.734, 10.747, 20.555], [1.137, 12.708, 20.568], [-7.054, 13.88, 20.536], [-3.567, 18.935, 20.59], [0.332, 16.985, 22.449], [-0.055, 14.256, 22.446], [-0.441, 11.524, 22.434], [-0.809, 8.8, 22.436], [-2.384, 17.376, 22.438], [-2.806, 14.668, 22.42], [-3.16, 11.948, 22.418], [-5.116, 17.744, 22.436], [-5.526, 15.032, 22.361], [-5.857, 12.303, 22.364], [-1.222, 15.813, 24.324], [-1.611, 13.092, 24.324], [-2.0, 10.372, 24.324], [1.498, 15.425, 24.324], [-3.943, 16.202, 24.324], [-4.332, 13.481, 24.324], [-4.72, 10.76, 24.324], [1.11, 12.704, 24.324], [-7.052, 13.87, 24.324], [-3.554, 18.923, 24.324], [0.332, 16.979, 26.241], [-0.056, 14.258, 26.241], [-0.445, 11.538, 26.241], [-0.834, 8.817, 26.241], [-2.388, 17.368, 26.241], [-2.777, 14.647, 26.241], [-3.166, 11.926, 26.241], [-5.109, 17.757, 26.241], [-5.498, 15.036, 26.241], [-5.886, 12.315, 26.241]]}, "structure_relaxed_by_DFT": {"cell_angstrom": [[3.887, 7.774, 0.0], [-7.774, 3.887, 0.0], [0.0, 0.0, 31.741]], "elements": ["Cl", "Cl", "Cl", "Cl", "Cl", "Bi", "Bi", "Bi", "Bi", "Bi", "O", "O", "O", "O", "O", "O", "O", "O", "O", "O", "Bi", "Bi", "Bi", "Bi", "Bi", "Cl", "Cl", "Cl", "Cl", "Cl", "Cl", "Cl", "Cl", "Cl", "Cl", "Bi", "Bi", "Bi", "Bi", "Bi", "O", "O", "O", "O", "O", "O", "O", "O", "O", "O", "Bi", "Bi", "Bi", "Bi", "Bi", "Cl", "Cl", "Cl", "Cl", "Cl", "Ir", "Ir", "Ir", "Ir", "Ir", "Ir", "Ir", "Ir", "Ir", "Ir", "Ir", "Ir", "Ir", "Ir", "Ir", "Ir", "Ir", "Ir", "Ir", "Ir", "Ir", "Ir", "Ir", "Ir", "Ir", "Ir", "Ir", "Ir", "Ir", "Ir", "Ir", "Ir", "Ir", "Ir", "Ir", "Ir", "Ir", "Ir", "Ir", "Ir"], "positions_angstrom": [[-1.946, 3.884, 5.5], [-1.946, 7.771, 5.5], [-5.833, 3.884, 5.5], [1.941, 3.884, 5.5], [1.941, 7.771, 5.5], [-3.888, 5.828, 6.869], [-3.888, 9.715, 6.869], [-0.002, 1.941, 6.869], [-0.002, 5.828, 6.869], [-0.002, 9.715, 6.869], [-3.888, 3.884, 8.122], [-3.888, 7.771, 8.122], [3.885, 7.771, 8.122], [-0.002, 3.884, 8.122], [-0.002, 7.771, 8.122], [-1.945, 5.828, 8.122], [-1.945, 9.715, 8.122], [-5.832, 5.828, 8.122], [1.942, 5.828, 8.122], [-1.945, 1.941, 8.122], [-1.946, 3.884, 9.376], [-1.946, 7.771, 9.376], [-5.833, 3.884, 9.376], [1.941, 3.884, 9.376], [1.941, 7.771, 9.376], [-3.887, 5.83, 10.712], [-3.887, 9.717, 10.712], [0.0, 1.943, 10.712], [0.0, 5.83, 10.712], [-3.887, 1.943, 10.712], [-1.943, 3.895, 13.0], [-1.955, 7.773, 13.009], [-5.821, 3.883, 13.006], [1.974, 3.891, 13.007], [1.953, 7.763, 13.0], [-3.879, 5.832, 14.359], [-3.872, 9.713, 14.362], [0.024, 1.948, 14.318], [0.007, 5.833, 14.339], [-0.006, 9.708, 14.329], [-3.878, 3.874, 15.579], [-3.874, 7.775, 15.678], [3.895, 7.787, 15.579], [0.035, 3.888, 15.591], [-0.014, 7.766, 15.613], [-1.931, 5.832, 15.617], [-1.942, 9.713, 15.654], [-5.811, 5.83, 15.634], [1.948, 5.826, 15.606], [-1.932, 1.944, 15.538], [-1.934, 3.874, 16.812], [-1.939, 7.759, 16.92], [-5.819, 3.886, 16.869], [1.951, 3.9, 16.888], [1.955, 7.788, 16.815], [-3.769, 5.625, 18.218], [-4.018, 9.923, 18.208], [-0.052, 1.915, 18.107], [0.035, 5.777, 18.25], [0.105, 9.77, 18.133], [-1.251, 15.768, 20.552], [-1.649, 13.072, 20.569], [-2.004, 10.391, 20.577], [1.508, 15.457, 20.549], [-3.93, 16.166, 20.504], [-4.341, 13.466, 20.483], [-4.766, 10.758, 20.484], [1.139, 12.711, 20.49], [-7.065, 13.887, 20.482], [-3.583, 18.964, 20.532], [0.316, 16.979, 22.332], [-0.065, 14.258, 22.333], [-0.455, 11.534, 22.354], [-0.828, 8.804, 22.352], [-2.396, 17.375, 22.343], [-2.809, 14.67, 22.348], [-3.174, 11.931, 22.355], [-5.127, 17.746, 22.341], [-5.533, 15.046, 22.304], [-5.874, 12.298, 22.31], [-1.233, 15.813, 24.247], [-1.622, 13.092, 24.247], [-2.011, 10.371, 24.247], [1.488, 15.424, 24.247], [-3.954, 16.201, 24.247], [-4.343, 13.481, 24.247], [-4.731, 10.76, 24.247], [1.099, 12.703, 24.247], [-7.064, 13.869, 24.247], [-3.565, 18.922, 24.247], [0.321, 16.979, 26.164], [-0.067, 14.258, 26.164], [-0.456, 11.537, 26.164], [-0.845, 8.816, 26.164], [-2.399, 17.367, 26.164], [-2.788, 14.647, 26.164], [-3.177, 11.926, 26.164], [-5.12, 17.756, 26.164], [-5.509, 15.035, 26.164], [-5.898, 12.314, 26.164]]}, "notes_on_the_results": {"warnings": ["The ceramic itself would cleave for less than the work of adhesion, at 0.43 J/m²."]}, "run_times": ["search of a film's placings with PET-MAD (100 atoms): 51 s on 16 vCPUs (AMD EPYC).", "r²SCAN+rVV10 relaxation of a slab, 5 runs (40 to 100 atoms): 45 to 267 s each on 16 vCPUs (AMD EPYC, Intel Xeon).", "r²SCAN+rVV10 levels of a slab (100 atoms): 94 s on 16 vCPUs (AMD EPYC)."]}